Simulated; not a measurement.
{"material": "amorphous Nb₀.₈Si₀.₂O₂.₄ on Si", "family": "amorphous insulators on silicon, germanium and other cubic channels", "design": {"channel": "Si", "host": "Nb", "guest": "Si", "share": 0.2, "nitrogen": 0}, "what": "one periodic stack of amorphous Nb₀.₈Si₀.₂O₂.₄ and Si(001), with two interfaces", "formula": "Nb28O100Si95", "method": "A stack is periodic, with two abrupt interfaces on Si(001), and has no native oxide, interlayer, hydrogen or fixed charge. The insulator has just enough extra anions to take the electrons of the faces' cut bonds. The insulator was melted and quenched between the faces by the learned potential PET-MAD, with every mass set to 25 u, under restraints that keep the channel whole, its back bonds free of anions, the anions apart and the film unpolarised. Then r²SCAN relaxed it for up to about eight steps at one k-point, with the channel's inner planes held, and lined up the two sides by the potentials at their atoms. The insulator's edges are medians over 6 cells of the glass alone, which PET-MAD quenched and r²SCAN relaxed. They are from PBE0 with 1/ε∞ of exact exchange, in one snapshot of PET-MAD's zero-point and 300 K vibrations. The channel's edges are HSE06's at r²SCAN's lattice, with the valence edge raised as spin–orbit coupling raises r²SCAN's. The code is our DFT code, but for the channel's lattice and spin–orbit shift and the glass's ε∞, which are VASP's.", "check_against_measurements": {"summary": "This method failed its check, against internal photoemission from one group on 12 channels and photoemission from seven groups on silicon. Between channels, a change in the insulator's conduction edge over the channel's valence edge was 0.68 eV off (root mean square), where 0.5 was allowed and predicting no change gives 0.70. A change of insulator was 0.69 eV off for electrons, against 0.64, and 0.87 for holes, against 0.92. Without silica, both were about twice as far off as predicting no change. Against internal photoemission, the conduction edges of insulators other than silica lay 0.5 eV too low on silicon, on average, and 0.5 eV too high on germanium. Barriers for holes were 0.7 eV too high on average, and Al₂O₃'s and HfO₂'s on silicon 0.9 to 2.3 eV too high. Nine of the alloy channels weren't compared, SiGe among them. The channel's gap, which the barrier for electrons subtracts, is unchecked, as are the density, the permittivity and the bonds.", "properties": {}}, "caveats": ["The potential feels no long-range field, and it sets where the ions near the interface end up, and so the interface's dipole. Melting eight pairs again in r²SCAN moved their mean barriers by up to 0.7 eV, and the standard errors leave that out.", "A stack has a gap if r²SCAN gives it over 0.3 eV at its one k-point. The others are averaged in, and the mean is unsound if they are the majority.", "By our own rule, a cell is partly crystallised if its cations' strongest Bragg peak is over half a perfect crystal's. Glassy ones have 0.15 to 0.4 of it, and some lie between.", "The hybrid's gaps of these glasses can miss those of real films by about 2 eV either way. Silica's is 9.9 eV against a measured 8.9 (Afanas'ev and Stesmans, 2000)."], "this_stack": {"electron_barrier_ev": null, "hole_barrier_ev": null, "r2scan_gap_at_one_k_point_ev": 0.076}, "mean_of_all_stacks": {"electron_barrier_ev": null, "hole_barrier_ev": null, "percent_with_a_gap": 10.0}, "partly_crystallised": false, "strongest_bragg_peak_of_the_cations": 0.232, "mean_atom_of_the_channel_faces": {"bonds_to_insulator_anions": 2.062, "bonds_to_insulator_cations": 0.0, "bonds_along_the_face": 0.0, "share_with_under_four_bonds": 0.0}, "largest_force_left_ev_angstrom": 0.166, "quench_ps": 13.8, "structure_from_learned_potential": {"lattice_angstrom": [[10.88, 0.0, 0.0], [0.0, 10.88, 0.0], [0.0, 0.0, 34.491]], "sites_fractional": [["Si", 0.9718, 0.9832, 0.3989], ["Si", 0.2759, 0.2913, 0.3908], ["Si", 0.984, 0.469, 0.3914], ["Si", 0.2657, 0.7728, 0.3929], ["Si", 0.4735, 0.9867, 0.39], ["Si", 0.7646, 0.2707, 0.3973], ["Si", 0.4784, 0.5023, 0.3938], ["Si", 0.7732, 0.7675, 0.3998], ["Si", 0.1263, 0.3763, 0.35], ["Si", 0.371, 0.1335, 0.3538], ["Si", 0.1164, 0.88, 0.3573], ["Si", 0.3713, 0.633, 0.3525], ["Si", 0.6241, 0.383, 0.358], ["Si", 0.8672, 0.1228, 0.3575], ["Si", 0.6278, 0.8726, 0.3578], ["Si", 0.8786, 0.6285, 0.3581], ["Si", 0.9966, 0.2434, 0.3157], ["Si", 0.245, 0.0019, 0.3164], ["Si", 0.0008, 0.7502, 0.3166], ["Si", 0.2508, 0.5047, 0.3135], ["Si", 0.5038, 0.2551, 0.3163], ["Si", 0.7472, 0.999, 0.3165], ["Si", 0.5043, 0.7529, 0.3155], ["Si", 0.7515, 0.5037, 0.3173], ["Si", 0.125, 0.125, 0.276], ["Si", 0.375, 0.375, 0.276], ["Si", 0.125, 0.625, 0.276], ["Si", 0.375, 0.875, 0.276], ["Si", 0.625, 0.125, 0.276], ["Si", 0.875, 0.375, 0.276], ["Si", 0.625, 0.625, 0.276], ["Si", 0.875, 0.875, 0.276], ["Si", 0.0, 0.0, 0.2366], ["Si", 0.25, 0.25, 0.2366], ["Si", 0.0, 0.5, 0.2366], ["Si", 0.25, 0.75, 0.2366], ["Si", 0.5, 0.0, 0.2366], ["Si", 0.75, 0.25, 0.2366], ["Si", 0.5, 0.5, 0.2366], ["Si", 0.75, 0.75, 0.2366], ["Si", 0.125, 0.375, 0.1971], ["Si", 0.375, 0.125, 0.1971], ["Si", 0.125, 0.875, 0.1971], ["Si", 0.375, 0.625, 0.1971], ["Si", 0.625, 0.375, 0.1971], ["Si", 0.875, 0.125, 0.1971], ["Si", 0.625, 0.875, 0.1971], ["Si", 0.875, 0.625, 0.1971], ["Si", 0.0, 0.25, 0.1577], ["Si", 0.25, 0.0, 0.1577], ["Si", 0.0, 0.75, 0.1577], ["Si", 0.25, 0.5, 0.1577], ["Si", 0.5, 0.25, 0.1577], ["Si", 0.75, 0.0, 0.1577], ["Si", 0.5, 0.75, 0.1577], ["Si", 0.75, 0.5, 0.1577], ["Si", 0.125, 0.125, 0.1183], ["Si", 0.375, 0.375, 0.1183], ["Si", 0.125, 0.625, 0.1183], ["Si", 0.375, 0.875, 0.1183], ["Si", 0.625, 0.125, 0.1183], ["Si", 0.875, 0.375, 0.1183], ["Si", 0.625, 0.625, 0.1183], ["Si", 0.875, 0.875, 0.1183], ["Si", 0.0001, 0.0045, 0.0778], ["Si", 0.2528, 0.2457, 0.0777], ["Si", 0.9996, 0.5015, 0.0797], ["Si", 0.2443, 0.7569, 0.0811], ["Si", 0.5003, 0.0041, 0.0768], ["Si", 0.7412, 0.2552, 0.0778], ["Si", 0.5005, 0.5018, 0.0782], ["Si", 0.7484, 0.7478, 0.0769], ["Si", 0.1204, 0.3733, 0.0417], ["Si", 0.3863, 0.1348, 0.0347], ["Si", 0.1357, 0.8827, 0.0388], ["Si", 0.3677, 0.6352, 0.0439], ["Si", 0.6166, 0.375, 0.0355], ["Si", 0.8667, 0.1297, 0.0393], ["Si", 0.6174, 0.8716, 0.0363], ["Si", 0.8829, 0.6235, 0.0376], ["Si", 0.9765, 0.2704, 0.0023], ["Si", 0.2832, 0.9791, 0.9985], ["Si", 0.9855, 0.7832, 0.0009], ["Si", 0.2445, 0.5085, 0.007], ["Si", 0.4469, 0.308, 0.9841], ["Si", 0.7737, 0.9734, 0.0008], ["Si", 0.4706, 0.7599, 0.9991], ["Si", 0.7761, 0.4783, 0.9998], ["O", 0.7011, 0.1829, 0.7424], ["O", 0.5648, 0.6628, 0.5063], ["O", 0.7274, 0.4705, 0.6153], ["O", 0.5338, 0.2525, 0.5036], ["Nb", 0.1643, 0.4023, 0.8135], ["O", 0.0497, 0.138, 0.7432], ["O", 0.6595, 0.3791, 0.5544], ["O", 0.8754, 0.3712, 0.9872], ["O", 0.3228, 0.0087, 0.8386], ["O", 0.1686, 0.5772, 0.9715], ["Nb", 0.9207, 0.6245, 0.6207], ["O", 0.2099, 0.3533, 0.7603], ["O", 0.9806, 0.5564, 0.7634], ["O", 0.7256, 0.2365, 0.4416], ["Nb", 0.3649, 0.8924, 0.7983], ["O", 0.3816, 0.3911, 0.4028], ["Nb", 0.8347, 0.8866, 0.6747], ["O", 0.505, 0.5779, 0.5829], ["Nb", 0.3054, 0.5949, 0.8545], ["O", 0.2714, 0.208, 0.5108], ["O", 0.7946, 0.7518, 0.9114], ["O", 0.5972, 0.6553, 0.8344], ["Nb", 0.2085, 0.1817, 0.7512], ["O", 0.8667, 0.5763, 0.8514], ["O", 0.2163, 0.0401, 0.961], ["Nb", 0.1491, 0.827, 0.6614], ["O", 0.8669, 0.0841, 0.8022], ["Nb", 0.8262, 0.5852, 0.9034], ["O", 0.5316, 0.8958, 0.7952], ["O", 0.054, 0.4803, 0.4328], ["O", 0.8764, 0.8752, 0.0155], ["O", 0.7359, 0.5445, 0.9587], ["Nb", 0.5486, 0.513, 0.7832], ["O", 0.9996, 0.4005, 0.829], ["O", 0.2041, 0.2746, 0.4321], ["O", 0.2589, 0.4027, 0.8562], ["O", 0.5084, 0.5784, 0.4335], ["O", 0.5237, 0.6257, 0.6878], ["O", 0.377, 0.8689, 0.9835], ["O", 0.2289, 0.7121, 0.4339], ["O", 0.078, 0.6946, 0.5031], ["Nb", 0.4399, 0.6996, 0.5445], ["O", 0.0868, 0.0023, 0.8349], ["O", 0.9193, 0.9402, 0.8872], ["O", 0.1968, 0.2004, 0.8119], ["Si", 0.127, 0.521, 0.9294], ["O", 0.2595, 0.0058, 0.4664], ["O", 0.6787, 0.4688, 0.4755], ["O", 0.4768, 0.0235, 0.513], ["O", 0.2849, 0.7161, 0.6802], ["Nb", 0.2203, 0.6538, 0.4878], ["O", 0.5432, 0.6734, 0.7608], ["Nb", 0.6584, 0.7628, 0.8027], ["O", 0.6873, 0.2446, 0.6461], ["O", 0.7044, 0.9813, 0.6544], ["O", 0.2862, 0.1878, 0.7021], ["O", 0.53, 0.8145, 0.4525], ["Nb", 0.6906, 0.319, 0.4908], ["O", 0.6953, 0.4398, 0.8017], ["O", 0.36, 0.4294, 0.9894], ["O", 0.673, 0.5087, 0.8918], ["O", 0.0567, 0.2882, 0.4845], ["O", 0.3425, 0.0631, 0.5737], ["O", 0.8358, 0.0226, 0.7126], ["Nb", 0.4175, 0.9422, 0.471], ["Nb", 0.4139, 0.7337, 0.7149], ["Nb", 0.3787, 0.0396, 0.6933], ["Nb", 0.4085, 0.1809, 0.5368], ["O", 0.3138, 0.7764, 0.7602], ["O", 0.7624, 0.8673, 0.8311], ["Nb", 0.6964, 0.1293, 0.6864], ["O", 0.221, 0.951, 0.6903], ["O", 0.053, 0.0478, 0.5195], ["O", 0.1866, 0.6067, 0.8953], ["O", 0.898, 0.3073, 0.6085], ["O", 0.9818, 0.8085, 0.9532], ["Nb", 0.5496, 0.4246, 0.5987], ["O", 0.3494, 0.7912, 0.5018], ["O", 0.5167, 0.6693, 0.9637], ["O", 0.0586, 0.7523, 0.7113], ["O", 0.3035, 0.6073, 0.54], ["O", 0.9134, 0.5508, 0.5698], ["Nb", 0.8669, 0.1748, 0.7531], ["Nb", 0.819, 0.3685, 0.6592], ["Nb", 0.9213, 0.9485, 0.8301], ["O", 0.4085, 0.0015, 0.6413], ["O", 0.4741, 0.8872, 0.7088], ["O", 0.8748, 0.3713, 0.4], ["Nb", 0.8322, 0.3953, 0.5679], ["O", 0.1876, 0.5747, 0.8125], ["O", 0.8665, 0.2471, 0.6943], ["O", 0.8728, 0.875, 0.4115], ["O", 0.2253, 0.8799, 0.6147], ["O", 0.5073, 0.4389, 0.7346], ["O", 0.9744, 0.834, 0.7906], ["Si", 0.5869, 0.6789, 0.459], ["O", 0.1862, 0.149, 0.8866], ["O", 0.5432, 0.3686, 0.9508], ["O", 0.5028, 0.418, 0.6528], ["O", 0.5012, 0.0459, 0.4322], ["O", 0.8125, 0.7756, 0.7175], ["O", 0.7873, 0.9629, 0.9528], ["O", 0.8144, 0.7487, 0.636], ["O", 0.789, 0.658, 0.7823], ["O", 0.435, 0.8366, 0.5798], ["Si", 0.5595, 0.4814, 0.6914], ["O", 0.3639, 0.8853, 0.4016], ["Si", 0.8738, 0.8727, 0.9264], ["O", 0.9337, 0.5056, 0.6599], ["Nb", 0.8675, 0.4865, 0.8007], ["O", 0.1686, 0.3783, 0.9295], ["O", 0.32, 0.0348, 0.7598], ["O", 0.4417, 0.3074, 0.5771], ["Nb", 0.947, 0.7224, 0.7494], ["O", 0.4291, 0.554, 0.896], ["O", 0.3611, 0.2283, 0.9527], ["O", 0.3431, 0.7558, 0.8375], ["O", 0.846, 0.3116, 0.5206], ["O", 0.9774, 0.5312, 0.9248], ["Nb", 0.1967, 0.2024, 0.9376], ["Nb", 0.553, 0.5282, 0.9312], ["O", 0.9912, 0.9166, 0.6561], ["Si", 0.2013, 0.0909, 0.8438], ["O", 0.5287, 0.1277, 0.6972], ["Nb", 0.12, 0.1173, 0.481], ["O", 0.4189, 0.499, 0.8143], ["O", 0.706, 0.454, 0.6933], ["O", 0.8842, 0.3324, 0.7703], ["O", 0.0425, 0.2065, 0.9649], ["O", 0.7223, 0.6953, 0.4382], ["Si", 0.353, 0.9444, 0.6007], ["O", 0.0689, 0.6938, 0.6265], ["Si", 0.1343, 0.3833, 0.4589], ["O", 0.0276, 0.054, 0.4358], ["O", 0.2282, 0.4769, 0.4794]]}, "structure_after_r2scan": {"lattice_angstrom": [[10.88, 0.0, 0.0], [0.0, 10.88, 0.0], [0.0, 0.0, 34.491]], "sites_fractional": [["Si", 0.9707, 0.9797, 0.3975], ["Si", 0.2751, 0.2876, 0.3903], ["Si", 0.9828, 0.4642, 0.3918], ["Si", 0.2655, 0.7687, 0.3934], ["Si", 0.4723, 0.9837, 0.3901], ["Si", 0.7646, 0.2674, 0.3959], ["Si", 0.4792, 0.4952, 0.3931], ["Si", 0.7739, 0.7652, 0.3988], ["Si", 0.1252, 0.374, 0.3501], ["Si", 0.3709, 0.1306, 0.3538], ["Si", 0.1165, 0.876, 0.3575], ["Si", 0.3718, 0.6301, 0.3532], ["Si", 0.6243, 0.3796, 0.3573], ["Si", 0.8678, 0.1206, 0.3569], ["Si", 0.6269, 0.8705, 0.3581], ["Si", 0.8793, 0.625, 0.3583], ["Si", 0.996, 0.2425, 0.3153], ["Si", 0.2444, 0.9996, 0.3164], ["Si", 0.9999, 0.7484, 0.3164], ["Si", 0.2499, 0.5035, 0.3138], ["Si", 0.5025, 0.2533, 0.3159], ["Si", 0.7461, 0.9974, 0.3163], ["Si", 0.503, 0.7512, 0.3156], ["Si", 0.7513, 0.5022, 0.317], ["Si", 0.125, 0.125, 0.276], ["Si", 0.375, 0.375, 0.276], ["Si", 0.125, 0.625, 0.276], ["Si", 0.375, 0.875, 0.276], ["Si", 0.625, 0.125, 0.276], ["Si", 0.875, 0.375, 0.276], ["Si", 0.625, 0.625, 0.276], ["Si", 0.875, 0.875, 0.276], ["Si", 0.0, 0.0, 0.2366], ["Si", 0.25, 0.25, 0.2366], ["Si", 0.0, 0.5, 0.2366], ["Si", 0.25, 0.75, 0.2366], ["Si", 0.5, 0.0, 0.2366], ["Si", 0.75, 0.25, 0.2366], ["Si", 0.5, 0.5, 0.2366], ["Si", 0.75, 0.75, 0.2366], ["Si", 0.125, 0.375, 0.1971], ["Si", 0.375, 0.125, 0.1971], ["Si", 0.125, 0.875, 0.1971], ["Si", 0.375, 0.625, 0.1971], ["Si", 0.625, 0.375, 0.1971], ["Si", 0.875, 0.125, 0.1971], ["Si", 0.625, 0.875, 0.1971], ["Si", 0.875, 0.625, 0.1971], ["Si", 0.0, 0.25, 0.1577], ["Si", 0.25, 0.0, 0.1577], ["Si", 0.0, 0.75, 0.1577], ["Si", 0.25, 0.5, 0.1577], ["Si", 0.5, 0.25, 0.1577], ["Si", 0.75, 0.0, 0.1577], ["Si", 0.5, 0.75, 0.1577], ["Si", 0.75, 0.5, 0.1577], ["Si", 0.125, 0.125, 0.1183], ["Si", 0.375, 0.375, 0.1183], ["Si", 0.125, 0.625, 0.1183], ["Si", 0.375, 0.875, 0.1183], ["Si", 0.625, 0.125, 0.1183], ["Si", 0.875, 0.375, 0.1183], ["Si", 0.625, 0.625, 0.1183], ["Si", 0.875, 0.875, 0.1183], ["Si", 0.0015, 0.001, 0.078], ["Si", 0.2556, 0.2423, 0.0778], ["Si", 0.0062, 0.496, 0.0792], ["Si", 0.2466, 0.7538, 0.0816], ["Si", 0.5028, 0.0012, 0.0768], ["Si", 0.7433, 0.2524, 0.078], ["Si", 0.5025, 0.4994, 0.0789], ["Si", 0.7516, 0.7453, 0.0771], ["Si", 0.1291, 0.3682, 0.0399], ["Si", 0.3858, 0.1284, 0.0346], ["Si", 0.1375, 0.8778, 0.0393], ["Si", 0.369, 0.6302, 0.0446], ["Si", 0.6169, 0.3726, 0.0362], ["Si", 0.8683, 0.1254, 0.0394], ["Si", 0.6195, 0.867, 0.0364], ["Si", 0.8851, 0.617, 0.0384], ["Si", 0.9807, 0.2627, 0.0027], ["Si", 0.2847, 0.9704, 0.9992], ["Si", 0.9885, 0.7747, 0.0028], ["Si", 0.2579, 0.5016, 0.0048], ["Si", 0.455, 0.2957, 0.9885], ["Si", 0.7774, 0.9666, 0.0007], ["Si", 0.4726, 0.7533, 0.0007], ["Si", 0.7804, 0.4689, 0.0025], ["O", 0.73, 0.1153, 0.7498], ["O", 0.5744, 0.6526, 0.505], ["O", 0.7269, 0.4196, 0.6184], ["O", 0.5267, 0.24, 0.5034], ["Nb", 0.1846, 0.3777, 0.8136], ["O", 0.0778, 0.1107, 0.7431], ["O", 0.6571, 0.3531, 0.5557], ["O", 0.8785, 0.3633, 0.9879], ["O", 0.3559, 0.9881, 0.8399], ["O", 0.1791, 0.5653, 0.9691], ["Nb", 0.9411, 0.5786, 0.6264], ["O", 0.2399, 0.3235, 0.7622], ["O", 0.0134, 0.5132, 0.77], ["O", 0.7212, 0.2239, 0.4394], ["Nb", 0.3865, 0.8611, 0.8017], ["O", 0.3806, 0.3866, 0.4031], ["Nb", 0.8682, 0.8349, 0.6862], ["O", 0.5127, 0.557, 0.5846], ["Nb", 0.3171, 0.5689, 0.8578], ["O", 0.2671, 0.1947, 0.5121], ["O", 0.7996, 0.7363, 0.9109], ["O", 0.6344, 0.6337, 0.8247], ["Nb", 0.2357, 0.1513, 0.7536], ["O", 0.8676, 0.5294, 0.8553], ["O", 0.2181, 0.0271, 0.961], ["Nb", 0.1623, 0.7962, 0.6603], ["O", 0.9163, 0.0518, 0.806], ["Nb", 0.8183, 0.5666, 0.9064], ["O", 0.5522, 0.865, 0.7939], ["O", 0.0555, 0.4746, 0.4331], ["O", 0.8802, 0.8698, 0.0158], ["O", 0.7349, 0.5286, 0.9602], ["Nb", 0.5728, 0.4894, 0.7862], ["O", 0.0227, 0.3632, 0.8317], ["O", 0.2039, 0.2674, 0.4318], ["O", 0.2816, 0.3772, 0.8561], ["O", 0.5161, 0.5647, 0.4335], ["O", 0.5191, 0.5815, 0.6864], ["O", 0.3796, 0.861, 0.9841], ["O", 0.2338, 0.7087, 0.4355], ["O", 0.0876, 0.6817, 0.5058], ["Nb", 0.4514, 0.6827, 0.5437], ["O", 0.1253, 0.9541, 0.8379], ["O", 0.9292, 0.9169, 0.8876], ["O", 0.214, 0.1664, 0.813], ["Si", 0.124, 0.5065, 0.929], ["O", 0.2543, 0.9912, 0.4682], ["O", 0.6858, 0.4477, 0.4783], ["O", 0.4763, 0.0096, 0.5129], ["O", 0.2759, 0.6777, 0.6854], ["Nb", 0.2278, 0.6426, 0.4884], ["O", 0.5656, 0.6422, 0.7557], ["Nb", 0.6875, 0.7427, 0.7904], ["O", 0.6996, 0.1833, 0.6521], ["O", 0.7264, 0.9178, 0.667], ["O", 0.3132, 0.1573, 0.7036], ["O", 0.5228, 0.8022, 0.4512], ["Nb", 0.6884, 0.2952, 0.4899], ["O", 0.7097, 0.3977, 0.8051], ["O", 0.383, 0.4351, 0.9863], ["O", 0.6588, 0.5052, 0.8953], ["O", 0.0566, 0.282, 0.485], ["O", 0.3431, 0.0419, 0.5737], ["O", 0.8825, 0.9854, 0.7154], ["Nb", 0.4141, 0.9321, 0.4703], ["Nb", 0.4189, 0.6925, 0.7157], ["Nb", 0.3941, 0.0068, 0.6934], ["Nb", 0.4055, 0.1644, 0.5365], ["O", 0.336, 0.7449, 0.7631], ["O", 0.797, 0.8357, 0.8206], ["Nb", 0.72, 0.0738, 0.6932], ["O", 0.2368, 0.9182, 0.6907], ["O", 0.0421, 0.0403, 0.5182], ["O", 0.1829, 0.5851, 0.8927], ["O", 0.8922, 0.2595, 0.6089], ["O", 0.9862, 0.7945, 0.9547], ["Nb", 0.5475, 0.4006, 0.5995], ["O", 0.3566, 0.7787, 0.5047], ["O", 0.5203, 0.66, 0.9658], ["O", 0.0284, 0.7244, 0.7092], ["O", 0.3189, 0.5858, 0.5391], ["O", 0.9147, 0.5109, 0.5757], ["Nb", 0.8979, 0.1366, 0.7563], ["Nb", 0.8207, 0.3194, 0.6604], ["Nb", 0.9556, 0.9101, 0.8328], ["O", 0.4227, 0.9836, 0.6406], ["O", 0.477, 0.8413, 0.7041], ["O", 0.873, 0.3685, 0.4023], ["Nb", 0.8297, 0.357, 0.5698], ["O", 0.2094, 0.548, 0.8125], ["O", 0.8744, 0.2084, 0.6988], ["O", 0.8715, 0.8732, 0.4115], ["O", 0.2429, 0.851, 0.6155], ["O", 0.5234, 0.4075, 0.7379], ["O", 0.0163, 0.7803, 0.7966], ["Si", 0.589, 0.6718, 0.4574], ["O", 0.2047, 0.1257, 0.8871], ["O", 0.5517, 0.3381, 0.9516], ["O", 0.5102, 0.3729, 0.6544], ["O", 0.4982, 0.0392, 0.4333], ["O", 0.812, 0.7612, 0.7365], ["O", 0.7924, 0.9498, 0.9523], ["O", 0.8374, 0.6929, 0.6492], ["O", 0.8149, 0.5979, 0.7813], ["O", 0.4519, 0.8192, 0.5801], ["Si", 0.5649, 0.4405, 0.693], ["O", 0.3612, 0.8839, 0.4022], ["Si", 0.8785, 0.8549, 0.9277], ["O", 0.95, 0.4463, 0.6605], ["Nb", 0.8821, 0.4437, 0.8057], ["O", 0.1595, 0.3637, 0.9269], ["O", 0.336, 0.0008, 0.7615], ["O", 0.4373, 0.2879, 0.578], ["Nb", 0.966, 0.675, 0.7573], ["O", 0.4258, 0.5328, 0.901], ["O", 0.3498, 0.2288, 0.9575], ["O", 0.3631, 0.7306, 0.8404], ["O", 0.8397, 0.277, 0.5221], ["O", 0.9748, 0.5271, 0.9278], ["Nb", 0.1971, 0.189, 0.9381], ["Nb", 0.5475, 0.5061, 0.9386], ["O", 0.0065, 0.8785, 0.6554], ["Si", 0.2271, 0.0602, 0.8461], ["O", 0.5523, 0.0693, 0.7057], ["Nb", 0.1152, 0.1087, 0.4806], ["O", 0.4438, 0.4834, 0.8171], ["O", 0.713, 0.4139, 0.6935], ["O", 0.8997, 0.295, 0.7729], ["O", 0.0422, 0.1933, 0.9654], ["O", 0.7243, 0.6925, 0.4377], ["Si", 0.3664, 0.9242, 0.6002], ["O", 0.0891, 0.6515, 0.6287], ["Si", 0.135, 0.3756, 0.4587], ["O", 0.0259, 0.0507, 0.4348], ["O", 0.2317, 0.4665, 0.4793]]}, "definitions": "The barrier for holes is the channel's valence edge less the insulator's, and that for electrons is the insulator's conduction edge less the channel's. By our own rule, the glass's valence edge passes over one filled level for every 20 anions, which in oxides usually puts it 0.2 to 0.7 eV under the highest, and with nitrogen can put it further. Its conduction edge passes over up to as many empty levels that are spread over fewer than ten atoms.", "notes_on_the_results": {"why_null": "Most of this design's stacks have no gap, so charge can cross their interfaces and pin the line-up. The mean barriers are left null, as are those of each stack with no gap."}, "run_times": ["r²SCAN and HSE06 on the channel's crystal in our DFT code (8 atoms): 26 s on 16 vCPUs (Intel Xeon).", "melt, quench and vibrations of the glass with PET-MAD, 6 runs (102 atoms): 1,927 to 2,257 s each on 4 vCPUs (AMD EPYC).", "r²SCAN relaxation of the glass in our DFT code, 6 runs (102 atoms): 293 to 1,144 s each on 16 vCPUs (AMD EPYC, Intel Xeon).", "levels of the glass in our DFT code, once with HSE06 and twice with dielectric-dependent PBE0, 6 runs (102 atoms): 356 to 1,213 s each on 16 vCPUs (AMD EPYC, Intel Xeon).", "melt and quench of the insulator on the channel with PET-MAD, 10 runs (223 atoms): 582 to 1,445 s each on 16 vCPUs (AMD EPYC, Intel Xeon).", "r²SCAN relaxation of the stack in our DFT code, 10 runs (223 atoms): 152 to 342 s each on 16 vCPUs (AMD EPYC, Intel Xeon)."]}